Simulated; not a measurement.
{"formula": "CaCrF5", "space_group": "C2/c", "property": "dielectric response", "method": {"name": "r²SCAN+U (U = 1 eV on Cr) finite displacements for the vibrations and the Born charges, by forces and Berry phases, and HSE06 perturbation theory for the electronic permittivity, at 0 K, in its magnetic order", "program": "dft", "known_error": "In our tests of this method on magnetic insulators in which HSE06 gave a value, most of them with a U, the electronic permittivity was typically 5% from the measured one (12 crystals, whose mean errors reached 10%), and the static one typically 7% (15, many measured at room temperature, whose mean errors reached 21%)."}, "notes": ["Perturbation theory here doesn't take r²SCAN with spin, so the electronic permittivity is HSE06's, on the same structure.", "The indices and the reflectance, at normal incidence, hold well below the gap and above the vibrations, and the polarisability is by Clausius and Mossotti's relation. A single permittivity is a mean over directions, and the single index and the reflectance follow from the mean electronic permittivity. The principal indices are listed lowest first, and the birefringence is their spread.", "Tensors have x along a and y in the plane of a and b, and a Born tensor is that of the atom at its site's listed position, with a row for each direction of the field. An element's sites are numbered in the structure's order.", "The listed frequencies are harmonic, at Γ and transverse, with each degenerate set given once. Stability away from Γ wasn't calculated.", "The remaining notes are on the crystal's structure and ground state.", "In our tests on five chlorides and bromides, the gap in r²SCAN with a U was up to 1.5 eV too narrow. We have tested no fluoride, whose gap may be several eV too narrow.", "r²SCAN+U can choose the wrong magnetic order, or give one to a crystal that really has none."], "structure": {"cell": {"a": 8.966, "b": 6.459, "c": 7.535, "beta": 114.91}, "sites": [["Ca", "4e", 0, 0.4554, 0.25], ["Cr", "4a", 0, 0, 0], ["F", "4e", 0, 0.0755, 0.25], ["F", "8f", 0.0124, 0.2933, 0.9712], ["F", "8f", 0.2299, 0.0219, 0.6186]], "relaxed_in": "r²SCAN+U (U = 1 eV on Cr)", "starting_structure": "a measured one from the Crystallography Open Database"}, "values": {"static_permittivity": 5.53, "electronic_permittivity": 2.15, "ionic_permittivity": 3.38, "refractive_index": 1.47, "principal_refractive_indices": [1.453, 1.465, 1.482], "birefringence": 0.029, "reflectance_below_the_gap": 0.036, "electronic_polarisability_Å3_per_formula_unit": 6.55, "static_permittivity_tensor": [[4.96, 0, -0.41], [0, 5.94, 0], [-0.41, 0, 5.69]], "electronic_permittivity_tensor": [[2.18, 0, 0.03], [0, 2.15, 0], [0.03, 0, 2.13]], "born_charges_e": [{"site": "Ca", "mean": 2.51, "tensor": [[2.64, 0, 0.13], [0, 2.5, 0], [0.15, 0, 2.4]]}, {"site": "Cr", "mean": 3.2, "tensor": [[3.26, -0.21, 0.06], [-0.09, 3.13, 0.09], [0.04, 0.25, 3.21]]}, {"site": "F1", "mean": -1.14, "tensor": [[-0.76, 0, 0.66], [0, -0.77, 0], [0.66, 0, -1.89]]}, {"site": "F2", "mean": -1.14, "tensor": [[-0.67, -0.11, 0.17], [-0.09, -1.8, 0.14], [0.17, 0.16, -0.94]]}, {"site": "F3", "mean": -1.15, "tensor": [[-1.9, -0.13, -0.59], [-0.09, -0.63, -0.03], [-0.59, -0.04, -0.91]]}], "infrared_active_frequencies_cm-1": [124, 144, 146, 179, 190, 210, 229, 247, 253, 256, 265, 284, 319, 324, 344, 444, 501, 507, 524, 567, 600], "permittivity_that_each_adds": [0.04, 0.47, 0.04, 0.18, 0.37, 0.01, 0.01, 0.29, 0.22, 0.34, 0.01, 0.01, 0.38, 0.01, 0.06, 0.0, 0.08, 0.3, 0.17, 0.38, 0.01], "other_optical_frequencies_cm-1": [42, 51, 71, 154, 177, 207, 236, 237, 243, 247, 263, 281, 316, 480, 485, 518, 588, 623], "highest_polar_longitudinal_frequency_cm-1": 713}, "ground_state": {"method": "r²SCAN+U", "program": "dft", "energy_above_hull_meV_per_atom": 7, "magnetic_order": "antiferromagnetic"}, "notes_on_the_results": {"notes": ["Of the 3.38 that the ions add to the mean permittivity, 0.47 comes from the vibration at 144 cm⁻¹ (kinetic energy 57% F and 39% Ca), 0.38 from that at 319 cm⁻¹ (60% F and 31% Cr) and 0.38 from that at 567 cm⁻¹ (61% F and 38% Cr). The polar vibrations' mean frequency, weighted by what each adds and taken over inverse squares, is 232 cm⁻¹.", "The lowest optical vibration's kinetic energy is 100% F, and the highest one's 97% F.", "The structure's symmetry forbids piezoelectricity.", "For comparison, the crystal was relaxed again and calculated wholly in PBEsol, with a U of 2.8 eV on Cr. Its volume there is 0.4% smaller. That gives a mean electronic permittivity of 2.39 and a static one of 6.12, with the lowest vibration at 47 cm⁻¹. That relaxation, and any run in PBEsol with phonons or Berry phases, count in this record's times, but not in its values."]}, "run_times": {"this_property": ["r²SCAN+U finite-difference Γ-point phonons with their ground state (14 atoms, 48 k-points, spin-polarised): 12 min on 16 vCPUs (AMD EPYC).", "r²SCAN+U single point with Berry-phase polarisation, 22 runs (14 atoms, 48 k-points, spin-polarised): 57 to 99 s each on 4 vCPUs (AMD EPYC), summing to 30 min.", "HSE06 single point (14 atoms, 16 k-points, spin-polarised): 22 s on 16 vCPUs (AMD EPYC).", "HSE06 DFPT permittivity and Born charges with their ground state (14 atoms, 16 k-points, spin-polarised): 5.6 min on 16 vCPUs (AMD EPYC).", "PBEsol+U single point (14 atoms, 48 k-points, spin-polarised): 10 s on 4 vCPUs (AMD EPYC).", "PBEsol+U single point (14 atoms, 245 k-points, spin-polarised): 17 s on 16 vCPUs (AMD EPYC).", "PBEsol+U relaxation (14 atoms, 48 k-points, spin-polarised, 5 steps): 9 s on 16 vCPUs (AMD EPYC).", "PBEsol+U single point with band energies, 3 runs (14 atoms, 245 k-points, spin-polarised): from 25 s (bands at 51 k-points) to 36 s (bands at 77 k-points) on 16 vCPUs, summing to 93 s.", "PBEsol+U DFPT Γ-point phonons, permittivity and Born charges with their ground state (14 atoms, 75 k-points, spin-polarised): 8.1 min on 16 vCPUs (AMD EPYC).", "Together these used 9.5 vCPU-hours."]}}